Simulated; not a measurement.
{"series": "Mo(PhEt)* → Mo(cyclo[C(CHCH3)CHCHCHCHCH])* + H* (PhEt is ethylbenzene, C8H10), on the clean faces of conductors", "what_changes": "the face", "about": "These values are gathered from the members' own records, and the series may have further members that aren't given here. A pair of members is compared in the methods that have both. The methods disagree on it if two put it in opposite orders, each by more than any stated margin, and it's otherwise too close to tell if one is within that margin. Signs are counted likewise. A percentage is null where the mean size is within the margin. Agreement between methods doesn't show that they're right.", "quantities": [{"quantity": "the reaction's energy, in eV", "methods_and_checks": ["Plane-wave PAW DFT. rev-vdW-DF2 made the structures and vibrations, from starts that learned potentials proposed, and r²SCAN+rVV10, optB88-vdW and RPBE are single points on those structures. optB88-vdW is close kin to rev-vdW-DF2, so their agreement shows little, and RPBE has no dispersion, so it binds large fragments too weakly. A star marks what is adsorbed. Each fragment is alone in its cell on a clean face, where a film that grows is crowded and rough. Energies are electronic, with no zero-point energy unless they say so. Against 9 binding energies of H, O and small molecules on Ru, Rh and Ir, derived from measurements, the mean absolute error was 0.33 eV (29% of the mean size) in rev-vdW-DF2, 0.49 (43%) in r²SCAN+rVV10, 0.33 (29%) in optB88-vdW and 0.29 (25%) in RPBE. In rev-vdW-DF2, all of them were too strong. RPBE's error is mostly that of NH₃ and two alkanes, which it binds too weakly or not at all. In rev-vdW-DF2, 7 differences between them of over 0.2 eV (0.61 on average) were 25% off, and 100% had the right sign. So rev-vdW-DF2 missed our pass mark (0.2 eV and 25%, with differences under 50% off and 85% right in sign). Trends between faces are barely tested. No measured case had a halogen, a precursor or a large ligand, or was on Mo or a compound. In all 26 whole reactions that were checked against tabulated enthalpies (of metal halides, carbonyls and RuO₄), all four methods put the way from the gaseous precursor to the film too far uphill, by a mean 1.6 to 1.9 eV a molecule (47% to 57% of the mean size). Their spread doesn't show this error, and how it's shared among the steps is unknown."], "members": [{"member": "Mo(110)", "note": "Mo(PhEt)* has a ring that lies on the slab, and holds its Mo by only one carbon, so it's well on the way to splitting. Mo(cyclo[C(CHCH3)CHCHCHCHCH])* has a ring that lies on the slab, and holds its Mo by only one carbon, so it's well on the way to splitting.", "rev-vdW-DF2": -0.53, "r²SCAN+rVV10": -0.67, "optB88-vdW": -0.4, "RPBE": -0.12}, {"member": "Mo(111)", "rev-vdW-DF2": -0.24, "r²SCAN+rVV10": -0.28, "optB88-vdW": -0.24, "RPBE": -0.04}, {"member": "Mo(321)", "note": "Mo(PhEt)* has a ring that lies on the slab, and holds its Mo by only one carbon, so it's well on the way to splitting.", "rev-vdW-DF2": -0.58, "r²SCAN+rVV10": -0.63, "optB88-vdW": -0.69, "RPBE": -0.88}], "agreement": {"margin": 0.05, "all methods but RPBE": {"on_each_member's_sign": {"agree": 3, "disagree": 0}, "on_each_pair's_order": {"agree": 2, "disagree": 0, "too_close_to_tell": 1}}, "all methods": {"on_each_member's_sign": {"agree": 2, "disagree": 0, "too_close_to_tell": 1}, "on_each_pair's_order": {"agree": 2, "disagree": 0, "too_close_to_tell": 1}}, "r²SCAN+rVV10 against rev-vdW-DF2": {"on_each_member's_sign": {"agree": 3, "disagree": 0}, "on_each_pair's_order": {"agree": 2, "disagree": 0, "too_close_to_tell": 1}, "mean_difference": -0.0767, "mean_absolute_difference_as_percent_of_the_mean_size": 17.0, "mean_absolute_difference_in_changes_between_members_as_percent_of_their_mean_size": 29.4}, "optB88-vdW against rev-vdW-DF2": {"on_each_member's_sign": {"agree": 3, "disagree": 0}, "on_each_pair's_order": {"agree": 2, "disagree": 0, "too_close_to_tell": 1}, "mean_difference": 0.00667, "mean_absolute_difference_as_percent_of_the_mean_size": 17.8, "mean_absolute_difference_in_changes_between_members_as_percent_of_their_mean_size": 70.6}, "RPBE against rev-vdW-DF2": {"on_each_member's_sign": {"agree": 2, "disagree": 0, "too_close_to_tell": 1}, "on_each_pair's_order": {"agree": 2, "disagree": 0, "too_close_to_tell": 1}, "mean_difference": 0.103, "mean_absolute_difference_as_percent_of_the_mean_size": 67.4, "mean_absolute_difference_in_changes_between_members_as_percent_of_their_mean_size": 208.8}}}, {"quantity": "the barrier, as the rise from the reactants to the highest of them, the top and the products, in eV", "methods_and_checks": ["Plane-wave PAW DFT. rev-vdW-DF2 made the structures and vibrations, from starts that learned potentials proposed, and r²SCAN+rVV10, optB88-vdW and RPBE are single points on those structures. optB88-vdW is close kin to rev-vdW-DF2, so their agreement shows little, and RPBE has no dispersion, so it binds large fragments too weakly. A star marks what is adsorbed. Each fragment is alone in its cell on a clean face, where a film that grows is crowded and rough. Energies are electronic, with no zero-point energy unless they say so. Against 15 barriers of small molecules on Ru, Rh, Ir and NiAl, derived from measurements (three are those of functionals that match molecular beams, one of them RPBE), the mean absolute error was 0.41 eV (46% of the mean size) in rev-vdW-DF2, 0.50 (55%) in r²SCAN+rVV10, 0.35 (39%) in optB88-vdW and 0.16 (18%) in RPBE. On average rev-vdW-DF2 put the 7 from the gas 0.56 eV (77%) too low, the 5 splittings on the surface 0.29 eV (31%) too low and the 3 recombinations 0.28 eV (22%) too high. In rev-vdW-DF2, 29 differences between them of over 0.2 eV (0.87 on average) were 58% off, and 86% had the right sign. So rev-vdW-DF2 missed our pass mark (0.2 eV and 25%, with differences under 50% off and 85% right in sign). RPBE met it. Trends between faces are barely tested. No measured case had a halogen, a precursor or a large ligand, or was on Mo or a silicide. In all 26 whole reactions that were checked against tabulated enthalpies (of metal halides, carbonyls and RuO₄), all four methods put the way from the gaseous precursor to the film too far uphill, by a mean 1.6 to 1.9 eV a molecule (47% to 57% of the mean size). Their spread doesn't show this error, and how it's shared among the steps is unknown."], "members": [{"member": "Mo(110)", "note": "Mo(PhEt)* has a ring that lies on the slab, and holds its Mo by only one carbon, so it's well on the way to splitting. Mo(cyclo[C(CHCH3)CHCHCHCHCH])* has a ring that lies on the slab, and holds its Mo by only one carbon, so it's well on the way to splitting.", "rev-vdW-DF2": 0.46, "r²SCAN+rVV10": 0.41, "optB88-vdW": 0.55, "RPBE": 0.72}, {"member": "Mo(111)", "rev-vdW-DF2": 0.47, "r²SCAN+rVV10": 0.45, "optB88-vdW": 0.59, "RPBE": 1.02}, {"member": "Mo(321)", "note": "Mo(PhEt)* has a ring that lies on the slab, and holds its Mo by only one carbon, so it's well on the way to splitting. ", "rev-vdW-DF2": 0.34, "r²SCAN+rVV10": 0.43, "optB88-vdW": 0.27, "RPBE": 0.1}], "agreement": {"margin": 0.05, "all methods but RPBE": {"on_each_member's_sign": {"agree": 3, "disagree": 0}, "on_each_pair's_order": {"agree": 0, "disagree": 0, "too_close_to_tell": 3}}, "all methods": {"on_each_member's_sign": {"agree": 3, "disagree": 0}, "on_each_pair's_order": {"agree": 0, "disagree": 0, "too_close_to_tell": 3}}, "r²SCAN+rVV10 against rev-vdW-DF2": {"on_each_member's_sign": {"agree": 3, "disagree": 0}, "on_each_pair's_order": {"agree": 0, "disagree": 0, "too_close_to_tell": 3}, "mean_difference": 0.00667, "mean_absolute_difference_as_percent_of_the_mean_size": 12.6, "mean_absolute_difference_in_changes_between_members_as_percent_of_their_mean_size": 107.7}, "optB88-vdW against rev-vdW-DF2": {"on_each_member's_sign": {"agree": 3, "disagree": 0}, "on_each_pair's_order": {"agree": 2, "disagree": 0, "too_close_to_tell": 1}, "mean_difference": 0.0467, "mean_absolute_difference_as_percent_of_the_mean_size": 22.0, "mean_absolute_difference_in_changes_between_members_as_percent_of_their_mean_size": 146.2}, "RPBE against rev-vdW-DF2": {"on_each_member's_sign": {"agree": 3, "disagree": 0}, "on_each_pair's_order": {"agree": 2, "disagree": 0, "too_close_to_tell": 1}, "mean_difference": 0.19, "mean_absolute_difference_as_percent_of_the_mean_size": 82.7, "mean_absolute_difference_in_changes_between_members_as_percent_of_their_mean_size": 607.7}}}]}